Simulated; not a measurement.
{"formula": "CaNiCuZn", "space_group": "R3m", "property": "Bader charges", "method": {"name": "r²SCAN, with Bader's analysis of the density", "program": "our DFT code", "known_error": "In our tests on over 100 crystals, our DFT code's and VASP's mean charges of an element differed by 0.01 e in the median, and by about 0.3 e at most, in perchlorates, where our DFT code's match a calculation with all the electrons."}, "notes": ["A Bader charge is not an oxidation state: in a salt it's usually smaller, and in an alloy it also counts how the atoms share the space.", "Our own script averages the atoms' charges, and gives any maximum of the density on a bond between two like atoms of a non-metal or metalloid to those atoms.", "Electrons between the atoms, as in an electride, count as an atom's unless the density has a maximum there."], "values": {"mean_charges_e": {"Ca": 1.38, "Ni": -0.69, "Cu": -0.53, "Zn": -0.16}, "mean_basin_volumes_Å3": {"Ca": 15.3, "Ni": 19.6, "Cu": 19.2, "Zn": 18.6}}, "structure": {"cell": {"a": 4.144, "c": 14.684}, "sites": [["Ca", "3a", 0, 0, 0], ["Ni", "3a", 0, 0, 0.1887], ["Cu", "3a", 0, 0, 0.809], ["Zn", "3a", 0, 0, 0.5064]], "relaxed_in": "r²SCAN", "starting_structure": "a calculated one from the Alexandria database"}, "ground_state": {"method": "r²SCAN", "program": "our DFT code", "energy_above_hull_meV_per_atom": 32, "magnetic_order": "none"}, "run_times": {"this_property": ["Our DFT code, r²SCAN single point with Bader charges (4 atoms, 3,584 k-points): 51 s on 4 vCPUs (Intel Xeon)."]}}